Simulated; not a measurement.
{"formula": "U3NiRu2Al3", "space_group": "P-62m", "property": "Bader charges", "method": {"name": "r²SCAN, with Bader's analysis of the density", "program": "our DFT code", "known_error": "In our tests on over 100 crystals, our DFT code's and VASP's mean charges of an element differed by 0.01 e in the median, and by about 0.3 e at most, in perchlorates, where our DFT code's match a calculation with all the electrons."}, "notes": ["Sites are numbered by element in the order of the structure's list, and are given only where an element's atoms differ by 0.05 e or more.", "A range is over the atoms of one site, which the magnetic order or its distortion makes unlike.", "A Bader charge is not an oxidation state: in a salt it's usually smaller, and in an alloy it also counts how the atoms share the space.", "Our own script averages the atoms' charges, and gives any maximum of the density on a bond between two like atoms of a non-metal or metalloid to those atoms.", "Electrons between the atoms, as in an electride, count as an atom's unless the density has a maximum there.", "The values leave out spin–orbit coupling.", "The remaining notes are on the crystal's structure and ground state.", "A partly filled 5f shell has several states in r²SCAN, and a calculation can end in one that is up to 0.1 eV per atom above the lowest, with another gap and another ranking of the magnetic orders. In our tests, r²SCAN's volumes for metals with moments on uranium ran from 4% too small to 7% too large.", "DFT can miss strong correlation in the 5f bands of uranium, so the real states at the Fermi level may be quite different.", "r²SCAN can give a metal moments that are too large, or that the real one lacks, and can choose the wrong order."], "caution": "The crystal's structure or ground state is in some doubt; see the notes after the results.", "structure": {"cell": {"a": 6.878, "c": 3.985}, "sites": [["U", "3f", 0.4237, 0, 0], ["Ni", "1a", 0, 0, 0], ["Ru", "2d", "1/3", "2/3", 0.5], ["Al", "3g", 0.7706, 0, 0.5]], "relaxed_in": "r²SCAN", "starting_structure": "a calculated one from the Materials Project"}, "values": {"mean_charges_e": {"U": 1.18, "Ni": -2.63, "Ru": -1.96, "Al": 1.01}, "charges_of_unlike_sites_e": {"Al": {"from": 0.99, "to": 1.05}}, "mean_basin_volumes_Å3": {"U": 20.5, "Ni": 23.4, "Ru": 23.0, "Al": 10.8}}, "ground_state": {"method": "r²SCAN", "program": "our DFT code", "energy_above_hull_meV_per_atom": 47, "magnetic_order": "antiferromagnetic"}, "notes_on_the_results": {"notes": ["The remaining notes are on the crystal's structure and ground state.", "The ground state's moments on uranium are the spins alone, without the orbital moments that spin–orbit coupling brings. The real moments on uranium, and their order, may be quite different, and in many such metals they vanish.", "In its magnetic order, a distortion strains the crystal by up to 0.7% and shifts atoms by up to 0.06 Å, which is averaged out in the structure that is given."]}, "run_times": {"this_property": ["Our DFT code, r²SCAN single point with Bader charges (18 atoms, 300 k-points, spin-polarised): 2.4 min on 16 vCPUs (AMD EPYC)."]}}